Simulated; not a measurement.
{"series": "Ions by the loss of X from Si(SH)X2, in the gas", "what_changes": "the ligand X", "about": "These values are gathered from the members' own records, and the series may have further members that aren't given here. A pair of members is compared in the methods that have both. The methods disagree on it if two put it in opposite orders, each by more than any stated margin, and it's otherwise too close to tell if one is within that margin. Signs are counted likewise. A percentage is null where the mean size is within the margin. Agreement between methods doesn't show that they're right.", "quantities": [{"quantity": "the threshold at 0 K of dissociative attachment, with the electron on what is lost, in eV", "methods_and_checks": ["A threshold is the least energy that an electron has to bring for the parts at rest, with no barrier or resonance calculated, and a negative one means that the step gives out energy. Single points in PySCF, in a triple-zeta basis with diffuse functions (quadruple zeta for CCSD(T)), on ωB97X-D3(BJ) structures, with a shared spin–orbit shift and, unless the value is vertical, zero-point energy. A member may never have been made. Each ion has the lowest form that any start reached. Other isomers weren't searched for, and may lie lower. Thresholds of attachment aren't checked against measurements."], "members": [{"member": "e⁻ + SiH2(SH) → SiH(SH) + H⁻ (X = H)", "ωB97M-V": 1.39, "PBE0-D3(BJ)": 1.76, "r²SCAN-D4": 1.8, "B2GP-PLYP-D3(BJ)": 1.76, "CCSD(T)": 1.54}, {"member": "e⁻ + SiMe2(SH) → SiMe(SH) + CH3⁻ (X = Me)", "ωB97M-V": 2.06, "PBE0-D3(BJ)": 2.42, "r²SCAN-D4": 2.42, "B2GP-PLYP-D3(BJ)": 2.26, "CCSD(T)": 2.12}, {"member": "e⁻ + SiF2(SH) → SiF(SH) + F⁻ (X = F)", "ωB97M-V": 1.12, "PBE0-D3(BJ)": 1.41, "r²SCAN-D4": 1.58, "B2GP-PLYP-D3(BJ)": 1.28, "CCSD(T)": 1.28}, {"member": "e⁻ + SiCl2(SH) → SiCl(SH) + Cl⁻ (X = Cl)", "ωB97M-V": -0.88, "PBE0-D3(BJ)": -0.55, "r²SCAN-D4": -0.48, "B2GP-PLYP-D3(BJ)": -0.69, "CCSD(T)": -0.77}], "agreement": {"margin": 0.05, "all methods": {"on_each_member's_sign": {"agree": 4, "disagree": 0}, "on_each_pair's_order": {"agree": 6, "disagree": 0}}, "PBE0-D3(BJ) against ωB97M-V": {"on_each_member's_sign": {"agree": 4, "disagree": 0}, "on_each_pair's_order": {"agree": 6, "disagree": 0}, "mean_difference": 0.337, "mean_absolute_difference_as_percent_of_the_mean_size": 24.8, "mean_absolute_difference_in_changes_between_members_as_percent_of_their_mean_size": 3.0}, "r²SCAN-D4 against ωB97M-V": {"on_each_member's_sign": {"agree": 4, "disagree": 0}, "on_each_pair's_order": {"agree": 6, "disagree": 0}, "mean_difference": 0.407, "mean_absolute_difference_as_percent_of_the_mean_size": 29.9, "mean_absolute_difference_in_changes_between_members_as_percent_of_their_mean_size": 3.4}, "B2GP-PLYP-D3(BJ) against ωB97M-V": {"on_each_member's_sign": {"agree": 4, "disagree": 0}, "on_each_pair's_order": {"agree": 6, "disagree": 0}, "mean_difference": 0.23, "mean_absolute_difference_as_percent_of_the_mean_size": 16.9, "mean_absolute_difference_in_changes_between_members_as_percent_of_their_mean_size": 7.0}, "CCSD(T) against ωB97M-V": {"on_each_member's_sign": {"agree": 4, "disagree": 0}, "on_each_pair's_order": {"agree": 6, "disagree": 0}, "mean_difference": 0.12, "mean_absolute_difference_as_percent_of_the_mean_size": 8.8, "mean_absolute_difference_in_changes_between_members_as_percent_of_their_mean_size": 3.7}}}, {"quantity": "the threshold at 0 K of dissociative ionisation, in eV", "methods_and_checks": ["A threshold is the least energy that an electron has to bring for the parts at rest, with no barrier or resonance calculated, and a negative one means that the step gives out energy. Single points in PySCF, in a triple-zeta basis with diffuse functions (quadruple zeta for CCSD(T)), on ωB97X-D3(BJ) structures, with a shared spin–orbit shift and, unless the value is vertical, zero-point energy. A member may never have been made. Each ion has the lowest form that any start reached. Other isomers weren't searched for, and may lie lower. The check that follows covers only the members that are marked as within it. On 16 measured thresholds of dissociative ionisation (of halomethanes, three hydrides and three carbonyls), ωB97M-V is off by a mean of 0.25 eV (2.1%), which passes the limit of 3% that was set beforehand, as do its trends."], "members": [{"member": "e⁻ + SiH2(SH) → SiH(SH)⁺ + H + 2 e⁻ (X = H)", "ωB97M-V": 10.98, "PBE0-D3(BJ)": 11.03, "r²SCAN-D4": 11.08, "B2GP-PLYP-D3(BJ)": 10.96, "CCSD(T)": 11.1}, {"member": "e⁻ + SiMe2(SH) → SiMe(SH)⁺ + CH3 + 2 e⁻ (X = Me)", "ωB97M-V": 10.35, "PBE0-D3(BJ)": 10.41, "r²SCAN-D4": 10.26, "B2GP-PLYP-D3(BJ)": 10.33, "CCSD(T)": 10.46}, {"member": "e⁻ + SiF2(SH) → SiF(SH)⁺ + F + 2 e⁻ (X = F)", "ωB97M-V": 13.87, "PBE0-D3(BJ)": 13.88, "r²SCAN-D4": 14.01, "B2GP-PLYP-D3(BJ)": 13.92, "CCSD(T)": 14.04}, {"member": "e⁻ + SiCl2(SH) → SiCl(SH)⁺ + Cl + 2 e⁻ (X = Cl)", "ωB97M-V": 11.8, "PBE0-D3(BJ)": 11.9, "r²SCAN-D4": 11.92, "B2GP-PLYP-D3(BJ)": 11.79, "CCSD(T)": 11.85}], "agreement": {"margin": 0.05, "all methods": {"on_each_member's_sign": {"agree": 4, "disagree": 0}, "on_each_pair's_order": {"agree": 6, "disagree": 0}}, "PBE0-D3(BJ) against ωB97M-V": {"on_each_member's_sign": {"agree": 4, "disagree": 0}, "on_each_pair's_order": {"agree": 6, "disagree": 0}, "mean_difference": 0.055, "mean_absolute_difference_as_percent_of_the_mean_size": 0.5, "mean_absolute_difference_in_changes_between_members_as_percent_of_their_mean_size": 2.5}, "r²SCAN-D4 against ωB97M-V": {"on_each_member's_sign": {"agree": 4, "disagree": 0}, "on_each_pair's_order": {"agree": 6, "disagree": 0}, "mean_difference": 0.0675, "mean_absolute_difference_as_percent_of_the_mean_size": 1.0, "mean_absolute_difference_in_changes_between_members_as_percent_of_their_mean_size": 6.2}, "B2GP-PLYP-D3(BJ) against ωB97M-V": {"on_each_member's_sign": {"agree": 4, "disagree": 0}, "on_each_pair's_order": {"agree": 6, "disagree": 0}, "mean_difference": 0.0, "mean_absolute_difference_as_percent_of_the_mean_size": 0.2, "mean_absolute_difference_in_changes_between_members_as_percent_of_their_mean_size": 1.9}, "CCSD(T) against ωB97M-V": {"on_each_member's_sign": {"agree": 4, "disagree": 0}, "on_each_pair's_order": {"agree": 6, "disagree": 0}, "mean_difference": 0.112, "mean_absolute_difference_as_percent_of_the_mean_size": 1.0, "mean_absolute_difference_in_changes_between_members_as_percent_of_their_mean_size": 3.3}}}, {"quantity": "the threshold at 0 K of dissociative attachment, with the electron on what remains, in eV", "methods_and_checks": ["A threshold is the least energy that an electron has to bring for the parts at rest, with no barrier or resonance calculated, and a negative one means that the step gives out energy. Single points in PySCF, in a triple-zeta basis with diffuse functions (quadruple zeta for CCSD(T)), on ωB97X-D3(BJ) structures, with a shared spin–orbit shift and, unless the value is vertical, zero-point energy. A member may never have been made. Each ion has the lowest form that any start reached. Other isomers weren't searched for, and may lie lower. Thresholds of attachment aren't checked against measurements."], "members": [{"member": "e⁻ + SiH2(SH) → SiH(SH)⁻ + H (X = H)", "ωB97M-V": 1.45, "PBE0-D3(BJ)": 1.42, "r²SCAN-D4": 1.48, "B2GP-PLYP-D3(BJ)": 1.51, "CCSD(T)": 1.46}, {"member": "e⁻ + SiMe2(SH) → SiMe(SH)⁻ + CH3 (X = Me)", "ωB97M-V": 1.66, "PBE0-D3(BJ)": 1.69, "r²SCAN-D4": 1.57, "B2GP-PLYP-D3(BJ)": 1.69, "CCSD(T)": 1.61}, {"member": "e⁻ + SiF2(SH) → SiF(SH)⁻ + F (X = F)", "ωB97M-V": 3.96, "PBE0-D3(BJ)": 3.9, "r²SCAN-D4": 4.1, "B2GP-PLYP-D3(BJ)": 4.06, "CCSD(T)": 4.04}, {"member": "e⁻ + SiCl2(SH) → SiCl(SH)⁻ + Cl (X = Cl)", "ωB97M-V": 1.85, "PBE0-D3(BJ)": 1.9, "r²SCAN-D4": 1.98, "B2GP-PLYP-D3(BJ)": 1.88, "CCSD(T)": 1.8}], "agreement": {"margin": 0.05, "all methods": {"on_each_member's_sign": {"agree": 4, "disagree": 0}, "on_each_pair's_order": {"agree": 6, "disagree": 0}}, "PBE0-D3(BJ) against ωB97M-V": {"on_each_member's_sign": {"agree": 4, "disagree": 0}, "on_each_pair's_order": {"agree": 6, "disagree": 0}, "mean_difference": -0.0025, "mean_absolute_difference_as_percent_of_the_mean_size": 1.9, "mean_absolute_difference_in_changes_between_members_as_percent_of_their_mean_size": 5.1}, "r²SCAN-D4 against ωB97M-V": {"on_each_member's_sign": {"agree": 4, "disagree": 0}, "on_each_pair's_order": {"agree": 6, "disagree": 0}, "mean_difference": 0.0525, "mean_absolute_difference_as_percent_of_the_mean_size": 4.4, "mean_absolute_difference_in_changes_between_members_as_percent_of_their_mean_size": 10.2}, "B2GP-PLYP-D3(BJ) against ωB97M-V": {"on_each_member's_sign": {"agree": 4, "disagree": 0}, "on_each_pair's_order": {"agree": 6, "disagree": 0}, "mean_difference": 0.055, "mean_absolute_difference_as_percent_of_the_mean_size": 2.5, "mean_absolute_difference_in_changes_between_members_as_percent_of_their_mean_size": 3.1}, "CCSD(T) against ωB97M-V": {"on_each_member's_sign": {"agree": 4, "disagree": 0}, "on_each_pair's_order": {"agree": 6, "disagree": 0}, "mean_difference": -0.0025, "mean_absolute_difference_as_percent_of_the_mean_size": 2.1, "mean_absolute_difference_in_changes_between_members_as_percent_of_their_mean_size": 5.8}}}]}